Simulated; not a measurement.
{"formula": "YScSbTe", "space_group": "R3m", "property": "relaxed structure and formation energy", "method": {"name": "r²SCAN+rVV10", "program": "dft"}, "notes": ["A learned potential took the relaxation's first steps, and DFT finished it. No distortion of lower symmetry was looked for, except any that an order of spins or orbitals brings, so the crystal may be unstable against one.", "The values with spin–orbit coupling rest on a further run, with no atom moved and the spins started along c. All the others leave it out.", "The hull is built from a list of measured and predicted phases of these elements, in the same method. Most of those were relaxed by a learned potential and then loosely by DFT, which in a few left the potential's cell as it was.", "In our tests the cohesive energies of 22 transition metals missed by 0.4 eV per atom on average, and a compound carries its elements' errors in proportion.", "The states at the Fermi level are averaged over about 0.1 eV.", "Our list of phases has no other structure of this formula, so none was compared."], "caution": "Some of these results are doubtful; see the notes after them.", "values": {"formation_energy_eV_per_atom": -1.339, "energy_above_hull_meV_per_atom": 69, "cohesive_energy_eV_per_atom": 4.8, "band_gap_eV": 0.0, "states_at_fermi_level_per_eV_per_atom": 0.5, "unenhanced_sommerfeld_coefficient_mJ_per_K2_per_mol_of_atoms": 1.18, "density_g_per_cm3": 5.8, "volume_Å3_per_atom": 27.44, "magnetic_order": "ferromagnetic", "kind_of_order_is_decided_in_this_method": false, "net_moment_μB_per_formula_unit": 0.56, "formation_energy_with_spin_orbit_eV_per_atom": -1.336, "band_gap_with_spin_orbit_eV": 0.0, "states_at_fermi_level_with_spin_orbit_per_eV_per_atom": 0.5, "dimensions_of_bonding": 3, "is_polar": true, "nearest_neighbours_Å": {"Sc–Sb": 2.86, "Sc–Te": 3.02, "Y–Sb": 3.05}, "neighbours": {"Y": "3 Sb at 3.05 Å and 3 Te at 3.16 Å", "Sc": "3 Sb at 2.86 Å and 3 Te at 3.02 Å", "Sb": "3 Sc at 2.86 Å and 3 Y at 3.05 Å", "Te": "3 Sc at 3.02 Å and 3 Y at 3.16 Å [TeSc₃Y₃ trigonal prism]"}, "shortest_distances_of_other_pairs_Å": {"Y–Sc": 3.88}, "lowest_mixture_of_other_formulas": [{"formula": "Y3Sb2Te", "space_group": "Immm", "share_of_atoms": 0.5, "formation_energy_eV_per_atom": -1.506, "structure_is_from": "OQMD"}, {"formula": "Sc2SbTe", "space_group": "P6_3/mmc", "share_of_atoms": 0.333, "formation_energy_eV_per_atom": -1.286, "structure_is_by_analogy": true}, {"formula": "ScTe", "space_group": "P6_3/mmc", "share_of_atoms": 0.167, "formation_energy_eV_per_atom": -1.363, "structure_is_from": "the Materials Project"}], "energy_above_that_mixture_meV_per_atom": 69}, "structure": {"cell": {"a": 4.164, "c": 21.929}, "sites": [["Y", "3a", 0, 0, 0], ["Sc", "3a", 0, 0, 0.1771], ["Sb", "3a", 0, 0, 0.5811], ["Te", "3a", 0, 0, 0.7605]], "relaxed_in": "r²SCAN+rVV10", "before_relaxation": {"source": "a calculated one from the Alexandria database", "space_group": "R3m", "cell": {"a": 4.196, "c": 21.932}, "sites": [["Y", "3a", 0, 0, 0], ["Sc", "3a", 0, 0, 0.1777], ["Sb", "3a", 0, 0, 0.5816], ["Te", "3a", 0, 0, 0.7604]]}}, "notes_on_the_results": {"notes": ["Through its 3 Te, Y shares a face with 1 Sc, and corners with 6 Y (Y–Te–Y 82°) and 6 Sc. Through its 3 Te, Sc shares a face with 1 Y, and corners with 6 Y and 6 Sc (Sc–Te–Sc 87°). That count leaves out Sb.", "The formation energy is relative to hcp Y (ferromagnetic in r²SCAN+rVV10, unlike the real metal; the moments lower that metal by about 40 meV per Y atom), hcp Sc (ferromagnetic in r²SCAN+rVV10, unlike the real metal; the moments lower that metal by about 40 meV per Sc atom), rhombohedral Sb and trigonal Te.", "The magnetic order is undecided, since the lowest states are too close to rank with confidence. DFT often gives a metal weak moments that the real one lacks, so this one's may not be real."], "on_the_method": {"known_error": "On compounds with a large volume per atom in our tests, it missed measured formation enthalpies by 0.06 eV per atom and volumes by 1.7% on average. Its competing phases and elements may have used any of our builds. Put on one zero, their energies agreed within 0.13 meV per atom in nine of ten, but about one magnetic run in fifty ended in another state."}}, "run_times": {"relaxation_and_ground_state": ["The learned potential PET-MAD, first guess at the structure, which DFT may not use (4 atoms): 13 s on 4 vCPUs (AMD EPYC).", "r²SCAN+rVV10 single point, 5 runs: from 8 s (4 atoms, 338 k-points, light settings) to 24 s (8 atoms, 169 k-points, spin-polarised, light settings) on 4 vCPUs (AMD EPYC), summing to 74 s.", "r²SCAN+rVV10 single point, 2 runs (8 atoms, 196 k-points, spin-polarised, light settings): 21 to 22 s each on 16 vCPUs (AMD EPYC).", "r²SCAN+rVV10 relaxation, 3 runs (4 atoms): from 11 s (392 k-points, spin-polarised, 5 steps) to 40 s (2,048 k-points, spin-polarised, 4 steps) on 16 vCPUs (AMD EPYC), summing to 68 s.", "r²SCAN+rVV10 relaxation (4 atoms, 392 k-points, 5 steps): 15 s on 4 vCPUs (AMD EPYC).", "r²SCAN+rVV10 single point with band energies (4 atoms, 2,048 k-points, bands at 213 k-points, spin-polarised): 24 s on 16 vCPUs (AMD EPYC).", "r²SCAN+rVV10 single point with density of states (4 atoms, 1,372 k-points, spin-polarised): 18 s on 16 vCPUs (AMD EPYC).", "r²SCAN+rVV10+SOC single point with density of states (4 atoms, 1,372 k-points): 35 s on 16 vCPUs (AMD EPYC).", "Together these used 57 vCPU-minutes."]}}